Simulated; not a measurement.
{"formula": "YbRhIn4", "space_group": "Pmma", "property": "plasma frequency and Fermi velocity", "method": {"name": "r²SCAN", "program": "The DFT code and BoltzTraP2 26.3.1", "known_error": "In our tests on 28 metals, its plasma frequencies missed the measured ones by 13% in the median and were mostly too high, most of all in the magnets Fe and FeSn, at 1.7 and 2.6 times the measured."}, "notes": ["BoltzTraP2 interpolated the bands from 2304 irreducible k-points. The sums over the Fermi surface are at 300 K, without spin–orbit coupling. The plasma frequency is Drude's, unscreened. All electrons are taken to have one mean free path λ, which isn't calculated. Correlations that make electrons heavier are left out.", "The remaining notes are on the crystal's structure and ground state.", "r²SCAN binds trivalent Yb too weakly, by about 0.6 eV for each Yb atom beyond its usual error, and divalent YbCl₂ by 0.4, in our tests against measurement. It also puts Yb's filled 4f levels too high, which narrows the gap of a compound of divalent Yb or closes it."], "caution": "The crystal's structure or ground state is in some doubt; see the notes after the results.", "values": {"plasma_frequency_eV": 3.21, "rms_fermi_velocity_1e5_m_per_s": 4.89, "resistivity_times_mean_free_path_1e-16_ohm_m2": 25.2, "lowest_plasma_frequency_eV": 2.97, "highest_plasma_frequency_eV": 3.63, "resistivity_times_mean_free_path_along_best_axis_1e-16_ohm_m2": 20.6, "resistivity_times_mean_free_path_along_worst_axis_1e-16_ohm_m2": 29.0}, "structure": {"cell": {"a": 8.622, "b": 4.255, "c": 7.408}, "sites": [["Yb", "2e", 0.25, 0, 0.3978], ["Rh", "2e", 0.25, 0, 0.803], ["In", "2a", 0, 0, 0], ["In", "2f", 0.25, 0.5, 0.0677], ["In", "4j", 0.0638, 0.5, 0.6843]], "relaxed_in": "r²SCAN", "starting_structure": "a calculated one from the Materials Project"}, "ground_state": {"method": "r²SCAN", "program": "dft", "energy_above_hull_meV_per_atom": 26, "magnetic_order": "none"}, "notes_on_the_results": {"notes": ["The plasma frequency is 3.63 eV along b, 2.99 along a and 2.97 along c, with a root mean square of 3.21. On their own k-mesh, these sums have 0.37 states per eV and atom at the Fermi level.", "The resistivity times λ is 20.6 × 10⁻¹⁶ Ω m² along b, 27.5 along a and 29.0 along c, with a harmonic mean of 25.2.", "The remaining notes are on the crystal's structure and ground state.", "Spin–orbit coupling takes the ground state's density of states at the Fermi level from 0.40 to 1.76 per eV per atom. So large a change may come from a sharp peak, and is then unreliable."]}, "run_times": {"this_property": ["r²SCAN single point with band energies, 11 runs (12 atoms, 168 k-points): from 22 s (bands at 60 k-points) to 90 s (bands at 768 k-points) on 16 vCPUs (AMD EPYC), summing to 9.8 min.", "BoltzTraP2, band interpolation and Boltzmann transport, 5 runs (12 atoms, 20 bands): from 12 s (60 irreducible k-points) to 51 s (2,304 irreducible k-points) on 4 vCPUs (AMD EPYC), summing to 1.9 min.", "Together these used 2.7 vCPU-hours."]}}